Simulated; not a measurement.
{"title": "HF breaking the Si–O back bond of (*O)₃SiF, on α-cristobalite SiO₂(101) with 4.9 single silanols per nm² (strained by +4%)", "sort": "cleavage of a back bond", "process": "chemical etching, by neutral molecules or atoms in a vacuum, with no ions, light or solvent", "equation": "(*O)₃SiF + HF(g) → (*O)₂SiF₂ + *OH", "notation": "A star marks an atom that is bound to the rest of the solid, a dot a dangling bond, and (g) one molecule or atom in the gas.", "surface": "α-cristobalite SiO₂(101) with 4.9 single silanols per nm². The slab was stretched by 4% along both directions of its plane, and its held atoms kept their heights. On the reacting Si atom, F took the place of OH.", "molecules": ["HF, hydrogen fluoride"], "series": [{"series": "A molecule breaks one of a surface atom's bonds (the proton's relay: none; the surface: α-cristobalite SiO₂(101) with 4.9 single silanols per nm²; the site: 1; the bond: to *O (a back bond); the atom's end groups: F; the atom's bonds to the solid: 3; the strain, in %: 4)", "what_changes": "the etchant", "here": "HF"}, {"series": "A molecule breaks one of a surface atom's bonds (the etchant: HF; the surface: α-cristobalite SiO₂(101) with 4.9 single silanols per nm²; the site: 1; the bond: to *O (a back bond); the atom's end groups: F; the atom's bonds to the solid: 3; the strain, in %: 4)", "what_changes": "the proton's relay", "here": "none"}, {"series": "A molecule breaks one of a surface atom's bonds (the etchant: HF; the proton's relay: none; the surface: α-cristobalite SiO₂(101) with 4.9 single silanols per nm²; the site: 1; the bond: to *O (a back bond); the atom's end groups: F; the atom's bonds to the solid: 3)", "what_changes": "the strain, in %", "here": "4"}], "method": {"slab": "The slab was cut from the bulk crystal, with two sheets of tetrahedra. Its lowest layers are held at the bulk's places, and their cut bonds are capped with H. Its top was annealed with the learned potential PET-MAD-S 1.6, and r²SCAN+rVV10 then chose among several forms. For this record DFT relaxed all but the 40 held atoms of the slab's 111 (Si₃₂H₁₅O₆₃F), in a periodic cell of 13.37 by 13.37 Å at 99° (1.76 nm²) that is 22.5 Å high. The cell's sides and the held atoms' places were set beforehand, with our DFT code, another plane-wave PAW code.", "dft": "Plane-wave PAW DFT in VASP 6.6.1, with a cutoff of 500 eV, the Γ point alone, Gaussian smearing of 0.01 eV and a dipole correction. Each gas is one molecule in a box, at the same cutoff. The PAW datasets are VASP's F_GW_new, H_GW, O_GW_new and Si, whose projectors are applied in real space on slabs. Structures were converged on r²SCAN+rVV10's own forces, to 0.03 eV/Å unless a doubt says otherwise, by our optimiser, in which a learned potential only chooses the next point. A few later relaxations took BFGS steps instead. Each energy is then a single point from a fresh start, with its total moment held at a whole number. Where a closed shell on a slab had orbitals that polarise easily, or a narrow gap, a start with opposed moments was tried too, and a triplet if that won, if the gap was narrow or, in r²SCAN+rVV10, if one atom had filled and empty levels close together. A molecule with a small gap was tried at other total moments. Other methods began from r²SCAN+rVV10's moments, and on a slab kept an open shell's total. The lowest state is given, and that search can miss a lower one. The values in HSE06-D3(BJ), rev-vdW-DF2 and RPBE are such single points on r²SCAN+rVV10's structures, and not those methods' own minima or saddles. RPBE has no dispersion term, so can put a state that dispersion binds, as it does a large adsorbed molecule, far too high. Short launches in RPBE start each run, seed its spins, and print the charges of r²SCAN+rVV10's orbitals, which they then hold still. Their energies and forces, of which VASP can warn, aren't used. HSE06's exact exchange is on VASP's coarser grid (PRECFOCK = Fast), which by an estimate puts about 1% of such cases off by 0.02 to 0.05 eV, or over 10% of a small value.", "search": "Paths were searched with the potential PET-MAD (PET-MAD-S 1.6, learned from r²SCAN without spin), with D3(BJ) added. From 3 choices of reacting atoms it relaxed 160 poses with the bonds half made, tried to climb from 10 of them to saddles, and drove the bonds from 16 other starts, and found 18 paths, repeats included. 5 of the lowest paths were then tried in DFT. The record gives one that runs downhill from the gas if there is one, and otherwise the lowest, preferring those without side reactions. Each saddle has a negative curvature in DFT, and was followed down on both sides. A lower path, or another reaction altogether, may exist. Any barrier between the gas and the path's start wasn't searched for in DFT. Beside those counts, a second search from 28 new starts, with another learned potential, offered DFT two further paths. The lowest product was also sought by a second search, from new starts. DFT also relaxed another form of the surface before the step, which another step's search on this surface had reached.", "clusters": "A value “on a cluster” is the slab's in HSE06-D3(BJ), plus the named method's less HSE06-D3(BJ)'s on H6F2O3Si2, which is cut from each structure around the reacting atoms, with H on its 5 cut bonds. A gas is its own cluster. Those runs are PySCF's, all-electron and scalar-relativistic (X2C), with density fitting and no counterpoise correction. The functionals are in x2c-TZVPPall with added diffuse functions, and the VV10 and rVV10 terms are evaluated on densities that were converged without them. CCSD(T) is on restricted Hartree–Fock orbitals in x2c-TZVPPall, with a frozen core, and without the empty natural orbitals that MP2 and HSE06 hardly fill. MP2 adds those orbitals and the step to x2c-QZVPPall with diffuse functions, without extrapolating. Whatever the cluster leaves out, such as most of a molecule's binding by dispersion, stays the hybrid's. As a test of the cut, the change from r²SCAN+rVV10 to HSE06-D3(BJ) in the barrier differs by 0.03 eV between cluster and slab, or 2% of that value. In six steps of deposition, ωB97M-V's values on a cluster lay a mean 0.07 eV (6%) from its values on the whole slab in our DFT code, mostly binding more, and 0.19 eV (25%) for one adsorption.", "zero_point_terms": "They are harmonic, from the vibrations of 8 atoms at and around the reacting bonds, with all the others held. DFT's are from central differences of 0.03 Å, which soften the turning of an X–H, so that a free H₂'s or HF's reads up to about 200i cm⁻¹. "}, "known_errors": ["Where 17 saddles from the same search were set against experiments, mostly for small molecules on silicon and metals, r²SCAN+rVV10's energy from the gas was off by 0.38 eV on average (70% of their mean size), and too low in 16. Against seven measured activation energies of eliminations from silanes, halodisilanes and germanes in the gas, r²SCAN+rVV10 with zero-point terms was off by 0.18 eV on average (8%), and missed our mark on the changes between like reactions (0.28 eV off, or about 100% of their mean size). On those molecules ωB97M-V (7%) and CCSD(T) (5%) met our marks. The highest step of one atom's removal didn't predict the measured activation energies of eight whole etches of Si and SiO₂, and missed our mark. Three of those, all by halogens or their atoms, had a stage for which no path to a stable product was found, and the other five were off by 0.8 eV on average (about 80%). These checks, and any counts of repeated searches, are from calculations in our DFT code, another code. The quickest 26 of 28 steps that were searched afresh in both codes had the same sort of outcome, though in one a search found only a part of the path. Their r²SCAN+rVV10 barriers and other energies differed by a mean 0.018 eV (under 2%), and by at most 0.05 eV but for two reaction energies (0.13 and 0.28 eV), whose searches probably found different products. The other 2 weren't compared.", "In a random 44 steps with a whole barrier, a harder search from another seed moved that by a mean 0.04 eV (3%), and lowered no highest saddle by over 0.05 eV, but in two it found only a barrier 0.3 or 0.5 eV (5 or 48%) higher. Of eight with a partial or stray path, it lowered one by 1.05 eV (75% of those barriers' mean). Of 11 with no barrier, it gave a saddle in one. ", "Energies are electronic ones, extrapolated to no smearing, with no zero-point, thermal or entropy terms and no spin–orbit coupling. They hold for this slab and coverage, and the slab's size wasn't varied for this case."], "doubts": ["Some of these results are doubtful; see the notes after them."], "reacting_bonds": {"mechanism_searched": "The reacting Si atom gains F, and the O atom from which it parts gains H.", "site_and_mechanism": "directly", "bonds_to_form": ["Si81–F112", "O85–H113"], "bonds_to_break": ["F112–H113", "Si81–O85"]}, "outcome": "One saddle was found on the path.", "values": [{"quantity": "barrier", "definition": "The energy of the saddle less that of the adsorbed complex. The path itself starts 0.48 eV above the latter, and no barrier between those two was calculated.", "eV": {"r²SCAN+rVV10": 1.58, "CCSD(T) on a cluster": 1.81, "HSE06-D3(BJ)": 1.67, "rev-vdW-DF2": 1.51, "RPBE": 1.59, "ωB97M-V on a cluster": 1.68}, "agreement": "The slab's 3 methods with dispersion span 0.16 eV, or 10% of r²SCAN+rVV10's value.", "zero_point_term_to_add_eV": {"r²SCAN+rVV10": -0.08}}, {"quantity": "saddle's energy from the gas", "definition": "The energy of the saddle less that of the reactants apart. It's negative where the saddle lies below the gas's level.", "eV": {"r²SCAN+rVV10": 0.79, "CCSD(T) on a cluster": 1.08, "HSE06-D3(BJ)": 0.94, "rev-vdW-DF2": 0.78, "RPBE": 1.17, "ωB97M-V on a cluster": 0.94}, "agreement": "The slab's 3 methods with dispersion agree on the sign, and span 0.16 eV, or 20% of r²SCAN+rVV10's value. RPBE, without dispersion, has the same sign as r²SCAN+rVV10.", "zero_point_term_to_add_eV": {"r²SCAN+rVV10": 0.01}}, {"quantity": "reverse barrier", "definition": "The energy of the saddle less that of the path's end.", "eV": {"r²SCAN+rVV10": 1.2, "CCSD(T) on a cluster": 1.31, "HSE06-D3(BJ)": 1.17, "rev-vdW-DF2": 1.01, "RPBE": 0.94, "ωB97M-V on a cluster": 1.21}, "agreement": "The slab's 3 methods with dispersion span 0.19 eV, or 16% of r²SCAN+rVV10's value.", "zero_point_term_to_add_eV": {"r²SCAN+rVV10": -0.09}}, {"quantity": "adsorption energy", "definition": "The energy of the adsorbed complex less that of the reactants apart. It's negative where the gas binds, before it reacts. Only places near the reacting sites were searched.", "eV": {"r²SCAN+rVV10": -0.8, "CCSD(T) on a cluster": -0.73, "HSE06-D3(BJ)": -0.73, "rev-vdW-DF2": -0.73, "RPBE": -0.42, "ωB97M-V on a cluster": -0.74}, "agreement": "The slab's 3 methods with dispersion agree on the sign, and span 0.07 eV, or 9% of r²SCAN+rVV10's value. RPBE, without dispersion, has the same sign as r²SCAN+rVV10.", "zero_point_term_to_add_eV": {"r²SCAN+rVV10": 0.08}}, {"quantity": "reaction energy"}, {"quantity": "reaction energy to the lowest product found"}, {"quantity": "reaction energy, from a lower form of the surface"}], "rate_constants": {"about": "log₁₀ of rates in s⁻¹ over one saddle at one site, by harmonic transition-state theory. Each takes its method's energies, and r²SCAN+rVV10's quantum vibrations of the atoms that the zero-point terms cover, with those under 50 cm⁻¹ raised to that. The spread is that of the methods with dispersion. It isn't the whole error, since tunnelling, other paths, anharmonic motion and the other atoms' entropy are left out. None is given where a barrier is too low for the theory, or from a molecule that the method binds by under 3kT. They haven't been checked against measurements, and aren't rates of growth or etching.", "tables": [{"of": "From the gas over the saddle. It's for a free site and an ideal gas at 1 Torr, and holds while adsorbed molecules mostly desorb again. None is given where they would mostly fill the site.", "rates": [{"celsius": 250, "log10_per_second": {"r²SCAN+rVV10": -4.9, "CCSD(T) on a cluster": -7.8, "HSE06-D3(BJ)": -6.4, "rev-vdW-DF2": -4.9, "RPBE": -8.6, "ωB97M-V on a cluster": -6.4}, "spread_in_decades": 2.9}, {"celsius": 600, "log10_per_second": {"r²SCAN+rVV10": -1.9, "CCSD(T) on a cluster": -3.6, "HSE06-D3(BJ)": -2.8, "rev-vdW-DF2": -1.9, "RPBE": -4.1, "ωB97M-V on a cluster": -2.8}, "spread_in_decades": 1.7}]}, {"of": "From the adsorbed complex over the saddle. The molecule can desorb instead, so this doesn't rank gases by how readily they react.", "rates": [{"celsius": 25, "log10_per_second": {"r²SCAN+rVV10": -13.0, "CCSD(T) on a cluster": -16.9, "HSE06-D3(BJ)": -14.5, "rev-vdW-DF2": -11.8, "RPBE": -13.1, "ωB97M-V on a cluster": -14.7}, "spread_in_decades": 5.1}, {"celsius": 250, "log10_per_second": {"r²SCAN+rVV10": -2.0, "CCSD(T) on a cluster": -4.2, "HSE06-D3(BJ)": -2.9, "rev-vdW-DF2": -1.3, "RPBE": -2.1, "ωB97M-V on a cluster": -3.0}, "spread_in_decades": 2.9}, {"celsius": 600, "log10_per_second": {"r²SCAN+rVV10": 3.8, "CCSD(T) on a cluster": 2.5, "HSE06-D3(BJ)": 3.3, "rev-vdW-DF2": 4.3, "RPBE": 3.8, "ωB97M-V on a cluster": 3.3}, "spread_in_decades": 1.8}]}, {"of": "Backwards from the path's end over the saddle.", "rates": [{"celsius": 25, "log10_per_second": {"r²SCAN+rVV10": -6.2, "CCSD(T) on a cluster": -8.2, "HSE06-D3(BJ)": -5.8, "rev-vdW-DF2": -3.1, "RPBE": -1.8, "ωB97M-V on a cluster": -6.4}, "spread_in_decades": 5.1}, {"celsius": 250, "log10_per_second": {"r²SCAN+rVV10": 1.8, "CCSD(T) on a cluster": 0.7, "HSE06-D3(BJ)": 2.0, "rev-vdW-DF2": 3.6, "RPBE": 4.3, "ωB97M-V on a cluster": 1.7}, "spread_in_decades": 2.9}, {"celsius": 600, "log10_per_second": {"r²SCAN+rVV10": 6.0, "CCSD(T) on a cluster": 5.4, "HSE06-D3(BJ)": 6.2, "rev-vdW-DF2": 7.1, "RPBE": 7.5, "ωB97M-V on a cluster": 6.0}, "spread_in_decades": 1.7}]}]}, "states": {"about": "All of these are r²SCAN+rVV10's, unless a key names another method. An atom's number is its place in the cell, and a bonded neighbour is any atom within about 1.3 times the sum of the covalent radii, which at a saddle can be a mere contact. Energies count from the surface before the step, with any arriving gas far away. An imaginary wavenumber is from DFT's curvature along a direction that the optimiser's model gave, so its size is roughly a lower limit. Stiff vibrations are the harmonic ones above 1300 cm⁻¹, of the atoms around the reacting bonds alone. A slab's gap and edges are those of the whole thin slab at its k-points, surface states and underside included, so they aren't the material's own. Where a molecule has no bound empty level, its LUMO is a state of its box. The dipole is the whole cell's, and is positive where its positive end is on top. Bader's charges are from VASP's smooth valence density, in basins that critic2 found, and in tests lay up to 0.23 e from those of our DFT code (about 6% of Si's, and 10% of H's). ", "in_order": [{"state": "the surface before the step", "is": "a minimum", "lengths_Å": {"Si81–O85": 1.61}, "bonded_neighbours_Å": {"Si81": "F111 1.58, O57 1.61, O85 1.61, O78 1.61", "O85": "Si81 1.61, Si61 1.62"}, "bader_charges_e": {"Si81": 3.27, "O85": -1.62}, "gap_eV": {"r²SCAN+rVV10": 6.48, "HSE06-D3(BJ)": 7.48}, "band_edges_from_the_vacuum_eV": {"r²SCAN+rVV10": {"highest_filled": -7.96, "lowest_empty": -1.48}, "HSE06-D3(BJ)": {"highest_filled": -8.85, "lowest_empty": -1.37}}, "dipole_e_Å": 0.07, "angles_deg": {"Si81–O85–Si61": 144}}, {"state": "the arriving gas", "is": "a molecule of HF", "lengths_Å": {"F112–H113": 0.92}, "stiff_vibrations_per_cm": [4055], "bonded_neighbours_Å": {"F112": "H113 0.92", "H113": "F112 0.92"}, "bader_charges_e": {"F112": -0.77, "H113": 0.77}, "homo_lumo_gap_eV": {"r²SCAN+rVV10": 9.72, "HSE06-D3(BJ)": 10.73}}, {"state": "the adsorbed complex", "is": "a minimum off the path, the lowest that was found with the gas whole, which may lie at another site", "energy_eV": -0.8, "lengths_Å": {"F112–H113": 0.97, "H113–O98": 1.53, "F112–H108": 1.81}, "stiff_vibrations_per_cm": [2990], "bonded_neighbours_Å": {"O98": "H102 0.96, Si74 1.66", "H108": "O105 0.97", "F112": "H113 0.97", "H113": "F112 0.97"}, "bader_charges_e": {"O98": -1.49, "H108": 0.71, "F112": -0.8, "H113": 0.76, "sum over the atoms from the gas": -0.04}, "gap_eV": {"r²SCAN+rVV10": 6.37, "HSE06-D3(BJ)": 7.47}, "dipole_e_Å": -0.18}, {"state": "the path's start", "is": "a minimum", "energy_eV": -0.31, "lengths_Å": {"Si81–F112": 3.27, "O85–H113": 1.94, "F112–H113": 0.93, "Si81–O85": 1.63}}, {"state": "the saddle", "is": "a saddle", "energy_eV": 0.79, "lengths_Å": {"Si81–F112": 1.92, "O85–H113": 1.15, "F112–H113": 1.22, "Si81–O85": 1.77}, "angles_deg": {"H113–F112–Si81": 75, "O85–Si81–F112": 71, "F112–H113–O85": 131, "Si81–O85–H113": 83}, "imaginary_wavenumber_per_cm": 606, "stiff_vibrations_per_cm": [2005], "bonded_neighbours_Å": {"Si81": "F111 1.61, F112 1.92, O78 1.61, O57 1.64, O85 1.77", "O85": "H113 1.15, Si61 1.67, Si81 1.77", "F112": "H113 1.22, Si81 1.92", "H113": "O85 1.15, F112 1.22"}, "bader_charges_e": {"Si81": 3.27, "O85": -1.55, "F112": -0.8, "H113": 0.69, "sum over the atoms from the gas": -0.1}, "gap_eV": {"r²SCAN+rVV10": 6.41, "HSE06-D3(BJ)": 7.47}, "dipole_e_Å": -0.06}, {"state": "the path's end", "is": "a minimum", "energy_eV": -0.41, "lengths_Å": {"Si81–F112": 1.58, "O85–H113": 0.96, "F112–H113": 2.21, "Si81–O85": 2.88}, "stiff_vibrations_per_cm": [3851], "bonded_neighbours_Å": {"Si81": "F112 1.58, F111 1.60, O57 1.59, O78 1.60", "O85": "H113 0.96, Si61 1.62", "F112": "Si81 1.58", "H113": "O85 0.96"}, "bader_charges_e": {"Si81": 3.27, "O85": -1.46, "F112": -0.84, "H113": 0.67, "sum over the atoms from the gas": -0.16}, "gap_eV": {"r²SCAN+rVV10": 6.41, "HSE06-D3(BJ)": 7.43}, "dipole_e_Å": 0.11}]}, "structures": {"about": "Positions in Å of the reacting groups and the atoms that hold them, with the vacuum along +z. The minima and saddles are r²SCAN+rVV10's. The slab is periodic in its plane, so two bonded atoms may be printed a cell apart.", "the path's start": "O57 5.92 11.68 11.72; Si61 7.61 14.84 11.82; O78 4.02 13.39 12.36; Si81 5.47 12.84 12.73; O85 6.52 14.08 12.79; F111 5.41 12.25 14.19; F112 4.71 15.54 14.40; H113 5.45 15.23 13.92", "the saddle": "O57 5.97 11.78 11.68; Si61 7.68 14.80 11.78; O78 4.01 13.30 12.36; Si81 5.40 12.72 12.90; O85 6.69 13.92 12.81; F111 5.30 11.55 14.00; F112 5.26 13.89 14.41; H113 6.21 14.31 13.77", "the path's end": "O57 5.83 11.54 11.81; Si61 7.73 14.96 11.76; O78 3.86 13.22 12.43; Si81 4.86 12.08 12.95; O85 6.68 14.31 12.80; F111 4.02 10.82 13.47; F112 5.58 12.53 14.28; H113 6.96 14.15 13.70"}, "notes_on_the_results": {"doubts": ["The path's start lies 0.48 eV above the adsorbed complex. No path up to it was converged, so a higher saddle may lie there."]}, "run_times": ["search for the lowest product with the learned potential PET-MAD and D3(BJ) (113 atoms): 735 s on 16 vCPUs (AMD EPYC).", "search for the step's paths with the learned potential PET-MAD and D3(BJ) (113 atoms): 2,821 s on 16 vCPUs (AMD EPYC).", "starts for a second search with the learned potential PET-MAD and D3(BJ) (113 atoms): 465 s on 8 vCPUs (AMD EPYC).", "searches for saddles and their ends with a learned potential, and not DFT (113 atoms): 12 s on one shared H100.", "single points on a second search's paths with the learned potential PET-MAD and D3(BJ) (113 atoms): 199 s on 4 vCPUs (AMD EPYC).", "first guesses at the step's saddles with the learned potential PET-MAD and D3(BJ) (113 atoms): 321 s on 16 vCPUs (Intel Xeon).", "relaxations with a learned potential, and not DFT (113 atoms): 43 s on one shared H100.", "checks of the proposed structures with the learned potential PET-MAD and D3(BJ) (113 atoms): 39 s on 8 vCPUs (AMD EPYC).", "single points of a molecule or a capped cluster in HSE06-D3(BJ), ωB97M-V, r²SCAN+rVV10, in a triple-zeta basis, in PySCF, 5 runs (2 to 13 atoms): 10 to 94 s each on 8 vCPUs (AMD EPYC, Intel Xeon).", "CCSD(T) of a molecule or a capped cluster in a triple-zeta basis, with MP2 in a quadruple-zeta one, in PySCF, 2 runs (2 to 11 atoms): 10 to 115 s each on 8 vCPUs (AMD EPYC, Intel Xeon).", "CCSD(T) of a molecule or a capped cluster in a triple-zeta basis, with MP2 in a quadruple-zeta one, in PySCF, 3 runs (13 atoms): 145 to 176 s each on 16 vCPUs (AMD EPYC, Intel Xeon)."]}